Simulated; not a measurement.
{"formula": "Sr2HgSb2", "space_group": "Cmc2_1", "property": "relaxed structure and formation energy", "method": {"name": "r²SCAN+rVV10", "program": "our DFT code"}, "notes": ["A learned potential took the relaxation's first steps, and DFT finished it. No distortion of lower symmetry was looked for, except any that an order of spins or orbitals brings, so the crystal may be unstable against one.", "The values with spin–orbit coupling rest on a further run, with no atom moved. All the others leave it out. In our tests on six compounds, our DFT code and VASP differed by 0.01 eV per atom on average in the coupling's effect on the formation energy.", "The hull is built from a list of measured and predicted phases of these elements, in the same method. Most of those were relaxed by a learned potential and then loosely by DFT, which in a few left the potential's cell as it was.", "A label such as Sr1 counts that element's sites, in the structure's order.", "Its two gaps alone don't show whether spin–orbit coupling has inverted the bands.", "With spin–orbit coupling a gap in r²SCAN+rVV10 is usually too narrow, unless the bands are inverted, so it needn't be nearer the real one than the gap without."], "caution": "Some of these results are doubtful; see the notes after them.", "structure": {"cell": {"a": 4.752, "b": 17.878, "c": 7.788}, "sites": [["Sr", "4a", 0, 0.0237, 0], ["Sr", "4a", 0, 0.2032, 0.3302], ["Hg", "4a", 0, 0.4076, 0.1634], ["Sb", "4a", 0, 0.1725, 0.7595], ["Sb", "4a", 0, 0.4308, 0.7828]], "relaxed_in": "r²SCAN+rVV10", "before_relaxation": {"source": "a calculated one, made by putting other elements into a structure from the Materials Project or the Crystallography Open Database and relaxing it with the learned potential PET-OMat", "space_group": "Cmc2_1", "cell": {"a": 4.841, "b": 17.932, "c": 7.916}, "sites": [["Sr", "4a", 0, 0.0245, 0], ["Sr", "4a", 0, 0.2039, 0.3348], ["Hg", "4a", 0, 0.4079, 0.1623], ["Sb", "4a", 0, 0.1733, 0.7568], ["Sb", "4a", 0, 0.4299, 0.7833]]}}, "values": {"formation_energy_eV_per_atom": -0.963, "energy_above_hull_meV_per_atom": 7, "cohesive_energy_eV_per_atom": 3.01, "band_gap_eV": 0.4, "gap_is_direct": true, "least_direct_gap_eV": 0.4, "density_g_per_cm3": 6.22, "volume_Å3_per_atom": 33.08, "magnetic_order": "none", "formation_energy_with_spin_orbit_eV_per_atom": -0.979, "band_gap_with_spin_orbit_eV": 0.24, "least_direct_gap_with_spin_orbit_eV": 0.24, "dimensions_of_bonding": 3, "is_polar": true, "nearest_neighbours_Å": {"Hg–Sb": 2.87, "Sr–Sb": 3.25}, "neighbours": {"Sr1": "5 Sb (1 at 3.25, 2 at 3.34 and 2 at 3.36 Å), 4 Hg (2 at 3.40 and 2 at 3.74 Å) and 3 Sr (2 at 3.99 and 1 at 4.11 Å) [1 more Sb at 4.05 Å]", "Sr2": "5 Sb (2 at 3.30 and 3 at 3.39 Å), 3 Hg (1 at 3.88 and 2 at 4.04 Å) and 1 Sr at 4.11 Å", "Hg": "4 Sb (2 at 2.87, 1 at 2.99 and 1 at 3.03 Å) and 5 Sr (2 at 3.40, 2 at 3.74 and 1 at 3.88 Å)", "Sb1": "2 Hg at 2.87 Å (112° apart) and 4 Sr (1 at 3.25, 2 at 3.30 and 1 at 3.39 Å) [1 more Sr at 4.05 Å]", "Sb2": "2 Hg at 2.99 and 3.03 Å (116° apart) and 6 Sr (2 at 3.34, 2 at 3.36 and 2 at 3.39 Å)"}, "lowest_mixture_of_other_formulas": [{"formula": "Sr3Hg2Sb4", "space_group": "C2/m", "share_of_atoms": 0.475, "formation_energy_eV_per_atom": -0.822, "structure_is_from": "OQMD"}, {"formula": "Sr11HgSb9", "space_group": "Iba2", "share_of_atoms": 0.35, "formation_energy_eV_per_atom": -1.194, "structure_is_by_analogy": true}, {"formula": "Sr3Hg4Sb2", "space_group": "C2/m", "share_of_atoms": 0.175, "formation_energy_eV_per_atom": -0.766, "structure_is_from": "Alexandria"}], "energy_above_that_mixture_meV_per_atom": -21}, "notes_on_the_results": {"notes": ["With a gap as narrow as this crystal's, r²SCAN+rVV10 can put the wrong valley lowest, as it does in Ge.", "The formation energy is relative to fcc Sr (ferromagnetic in r²SCAN+rVV10, unlike the real metal; the moments lower that metal by about 8 meV per Sr atom), solid Hg and rhombohedral Sb.", "The crystal lies 7 meV per atom above another structure of this formula, one from Alexandria in space group Pbcm. That structure has a formation energy of −0.970 eV per atom and 33.2 Å³ per atom, and is listed with 20 atoms in its primitive cell. On its own mesh of k-points, that structure's gap is 0.3 eV in r²SCAN+rVV10 (a full calculation, which looks between those k-points, may find it up to 1 eV narrower, or closed).", "The relaxed crystal is itself among the listed phases, one from OQMD.", "No moments survive from a start with parallel spins.", "The band gap is direct, at Γ.", "In r²SCAN+rVV10, a gap as narrow as this crystal's is often half the real one, or less."], "on_the_method": {"known_error": "On compounds with a large volume per atom in our tests, it missed measured formation enthalpies by 0.06 eV per atom and volumes by 1.7% on average. Its competing phases and elements may have used any of our builds. Put on one zero, their energies agreed within 0.13 meV per atom in nine of ten, but about one magnetic run in fifty ended in another state."}}, "run_times": {"relaxation_and_ground_state": ["The learned potential PET-MAD, first guess at the structure, which DFT may not use (10 atoms): 11 s on 4 vCPUs (AMD EPYC).", "Our DFT code, r²SCAN+rVV10 single point, 6 runs (10 atoms): from 7 s (48 k-points, light settings) to 17 s (192 k-points) on 4 vCPUs (AMD EPYC), summing to 72 s.", "Our DFT code, r²SCAN+rVV10 relaxation (10 atoms, 60 k-points, 7 steps): 19 s on 16 vCPUs (Intel Xeon).", "Our DFT code, r²SCAN+rVV10 single point with band energies (10 atoms, 80 k-points, bands at 102 k-points): 20 s on 16 vCPUs (Intel Xeon).", "Our DFT code, r²SCAN+rVV10 single point with band energies, 2 runs (10 atoms, 80 k-points): 15 s (bands at 7 k-points) and 22 s (bands at 16 k-points) on 4 vCPUs (AMD EPYC).", "Our DFT code, r²SCAN+rVV10+SOC single point with band energies, 2 runs (10 atoms, 48 k-points): 12 s (bands at 11 k-points) and 30 s (with a search for the band edges over many further k-points) on 16 vCPUs.", "Together these used 30 vCPU-minutes."]}}